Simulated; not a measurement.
{"what": "The passage of one V atom through monolayer 1H-MoS₂ with O in place of both S atoms of one column.", "series": ["Metals through monolayer 1H-MoS₂ with O in place of both S atoms of one column (the metal changes)", "V through openings in monolayer 1H-MoS₂ (the opening changes)"], "method": "Plane-wave PAW DFT in our DFT code, with a smooth cutoff about 540 eV, Gaussian smearing of 0.01 eV, a dipole correction and a search for lower electronic states at each minimum and top. Structures, and every value that names no other method, are from r²SCAN+rVV10 on Γ alone, at its own lattice constant. The values of HSE06+rVV10, rev-vdW-DF2, RPBE are single points at those structures, and not their own minima or saddles. HSE06's rVV10 has our DFT code's own fitted damping. RPBE has no dispersion. Each value under energies includes the change that r²SCAN+rVV10 gave on a Γ-centred 3×3 k-mesh. The periodic cell is neutral, with one guest, and the sheet free-standing, with no substrate, metal film or field. Energies are static, with no zero-point or thermal terms, and with collinear spin and no spin–orbit coupling.", "search": "The learned potential PET-MAD-S 1.6 proposed the structures: it dropped the atom on up to ten spots of each face (or of one, where they're alike) and put it at 16 random places in the sheet, all within 2.4 Å of the defect's middle, and relaxed 11 ways through, of which 2 had their minima relaxed in DFT. The minima and tops given here were then relaxed in r²SCAN+rVV10, with every atom free and the cell fixed, the tops by a climbing elastic band. The atom was also dropped into the widest channel in r²SCAN+rVV10 itself. The path is the lowest over all those hops, which may be joined through copies by symmetry. Hops that looked far lower than the highest weren't climbed. No path was tried on which the atom stays behind in place of one of the sheet's, so a lower route may exist. The landings and the path were chosen on the coarser k-mesh. In choosing the deepest minimum, one more within 0.15 eV of the lowest was also compared on the finer one.", "lab_check": "The barriers are unchecked, as we found no measured one for a metal's passage through a known opening. Against related measurements, mostly on supported sheets or bulk crystals, r²SCAN+rVV10 missed two of our marks. Taking a top under the free atom's energy plus 0.3 eV as passable, it gave 4 of 5 reported outcomes (3 of them inferred with DFT's help), but not the only one that was blocked, Au at bilayer silica. For K on graphene it gave a binding 46% (0.46 eV) stronger, and a height just over 7% lower, than those on graphite, against marks of 25% and 7%. It met our marks on 6 bond lengths in graphene's holes (1.2% off on average; 4 are EXAFS fits of N-doped carbon powders) and on adatoms' sites and magnetism (5 of 6 right, but not Co's site).", "known_errors": "The search can miss a lower path or minimum. A second one, with other random starts and twice the effort, moved 5 of 58 random cases' barriers by over 0.1 eV: one down by 0.4 eV (53%), and four up by 8 to 14%. Another learned potential led DFT to a barrier over 0.1 eV lower in 2 of 27 (by 4 to 5%), and to such a deeper minimum in 1 of 28 (by 7% of its binding). Cells about twice as large moved 10 barriers by 0.05 eV on average (1.5% of their mean, but 45% of the smallest), and their binding energies by up to 7%, though the cases that depend most on the k-mesh weren't among them. In 4 cases VASP, on the same structures, differed by up to 0.02 eV in the barrier (at most 8%) and up to 0.13 eV in the binding energy (29% of that one).", "definitions": "A minimum counts if the guest has pulled none of the sheet's atoms from its place and lies within 3.2 Å of the defect's axis, or else only where no other was found. A landing is the lowest such one that an atom dropped from that side relaxed into, which can lie within the sheet, or at which the proposed paths stopped at over 2.1 Å from the middle on that side, if the way from there has the same top. A barrier is the path's top over that landing, so it leaves out the energy to get away again afterwards. The binding energy is the free atom's and the empty sheet's, less that of the deepest minimum that counts, which needn't lie on the path. A height is over the sheet's middle plane, as that lies about the atom. The solid metal is bcc V.", "empty_sheet": {"cell": "Mo27S52O2", "unstrained_lattice_constant_A": 3.172, "faces_are_alike": true, "widest_straight_channel_radius_to_the_nuclei_A": 1.77, "cell_moment_muB": {"r²SCAN+rVV10": 0.0, "HSE06+rVV10": 0.0, "rev-vdW-DF2": 0.0, "RPBE": 0.0}, "highest_filled_and_lowest_empty_level_from_the_upper_vacuum_eV": {"r²SCAN+rVV10": [-6.11, -4.48], "HSE06+rVV10": [-6.43, -4.36]}, "about": "This is the lowest form that was found from starts near the plain cut. One whose atoms have hopped to other sites could be lower.", "largest_move_as_the_opening_relaxed_A": 0.16}, "free_atom_moment_muB": {"r²SCAN+rVV10": 5.0, "HSE06+rVV10": 5.0, "rev-vdW-DF2": 5.0, "RPBE": 5.0}, "outcome": "A trap lies on the path, out of which the atom has to climb about 3.2 eV in r²SCAN+rVV10, more than the barrier from above. In r²SCAN+rVV10 the cell's moment is 3 μB at the upper landing and 1 at the top, so the barrier assumes that the spin changes freely on the way.", "energies": {"barrier_from_above_eV": {"r²SCAN+rVV10": 2.83, "HSE06+rVV10": 3.03, "rev-vdW-DF2": 2.39, "RPBE": 2.73}, "binding_energy_eV": {"r²SCAN+rVV10": 2.67, "HSE06+rVV10": 2.48, "rev-vdW-DF2": 2.94, "RPBE": 2.19}, "top_over_the_free_atom_eV": {"r²SCAN+rVV10": 0.16, "HSE06+rVV10": 0.55, "rev-vdW-DF2": -0.55, "RPBE": 0.54}, "deepest_minimum_over_the_solid_metal_eV": {"r²SCAN+rVV10": 2.24}, "top_over_the_solid_metal_eV": {"r²SCAN+rVV10": 5.07}, "deepest_minimum_over_an_adatom_on_the_perfect_sheet_eV": {"r²SCAN+rVV10": -0.23, "HSE06+rVV10": -0.47, "rev-vdW-DF2": -0.28, "RPBE": -0.17}, "top_over_an_adatom_on_the_perfect_sheet_eV": {"r²SCAN+rVV10": 2.6, "HSE06+rVV10": 2.56, "rev-vdW-DF2": 2.11, "RPBE": 2.56}}, "agreement": {"barrier_from_above": "The 4 functionals span 0.64 eV (23% of r²SCAN+rVV10's value), and agree on the sign.", "binding_energy": "The 4 functionals span 0.75 eV (28% of r²SCAN+rVV10's value), and agree on the sign.", "top_over_the_free_atom": "The 4 functionals span 1.10 eV (688% of r²SCAN+rVV10's value), and differ in sign."}, "landing_from_above": {"height_A": 2.25, "nearest_neighbours_A": {"O": [1.79], "S": [2.4, 2.4], "Mo": [2.56]}, "guest_hirshfeld_moment_muB": 2.41, "guest_bader_charge_e": 1.24, "sheet_bonds_opened": ["Mo–O from 2.06 to 2.93 Å"], "largest_move_of_a_sheet_atom_A": 0.62, "cell_moment_muB": {"r²SCAN+rVV10": 3.0, "HSE06+rVV10": 3.0, "rev-vdW-DF2": 3.0, "RPBE": 3.0}, "highest_filled_and_lowest_empty_level_from_the_upper_vacuum_eV": {"r²SCAN+rVV10": [-4.96, -4.52], "HSE06+rVV10": [-5.32, -4.41]}}, "top_of_the_path": {"height_A": 0.08, "nearest_neighbours_A": {"O": [1.93, 1.95], "Mo": [2.03, 2.38, 2.55, 2.98], "S": [2.43, 2.53, 2.78]}, "guest_hirshfeld_moment_muB": 0.31, "guest_bader_charge_e": 1.23, "sheet_bonds_opened": ["Mo–O from 2.06 to 3.24 Å", "Mo–O from 2.06 to 3.12 Å"], "largest_move_of_a_sheet_atom_A": 0.89, "cell_moment_muB": {"r²SCAN+rVV10": 1.0, "HSE06+rVV10": 1.0, "rev-vdW-DF2": 1.0, "RPBE": 1.0}, "highest_filled_and_lowest_empty_level_from_the_upper_vacuum_eV": {"r²SCAN+rVV10": [-5.63, -5.23], "HSE06+rVV10": [-6.0, -5.11]}, "energy_of_bending_the_sheet_alone_eV": 6.44}, "lower_minimum_with_an_atom_of_the_sheet_out_of_its_place": {"under_the_deepest_that_counts_eV": 0.43, "height_A": 2.13, "from_the_axis_A": 0.77, "nearest_neighbours_A": {"O": [1.58], "S": [2.49, 2.49], "Mo": [2.65, 2.65, 3.16]}, "sheet_bonds_opened": ["Mo–O from 2.06 to 3.50 Å", "Mo–O from 2.06 to 3.85 Å", "Mo–O from 2.06 to 3.85 Å"]}, "path": {"about": "From above to below, in r²SCAN+rVV10, without the finer mesh. Energies count from the landing from above, and the images' include the smearing's entropy.", "steps": [{"minimum_eV": 0.0, "height_A": 2.25, "nearest_neighbours_A": {"O": [1.79], "S": [2.4, 2.4], "Mo": [2.56]}}, {"hop": "not climbed, as it looked far lower than the highest"}, {"minimum_eV": -0.43, "height_A": 2.13, "nearest_neighbours_A": {"O": [1.58], "S": [2.49, 2.49], "Mo": [2.65, 2.65, 3.16]}}, {"hop": "climbed", "top_eV": 2.82, "images_height_A": [2.13, 1.85, 2.21, 1.33, 0.77, 0.1, 0.08, -0.0], "images_eV": [-0.43, -0.01, 0.18, 1.54, 2.24, 2.25, 2.82, 2.7], "images_cell_moment_muB": [1.0, 1.0, 3.0, 1.0, 1.0, 1.0, 1.0, 1.0]}, {"minimum_eV": 2.7, "height_A": -0.0, "nearest_neighbours_A": {"O": [1.88, 1.88], "Mo": [1.94, 2.37, 2.72, 2.85], "S": [2.61, 2.61]}}, {"hop": "a copy of another by symmetry", "top_eV": 2.82, "images_height_A": [0.0, -0.08, -0.1, -0.77, -1.33, -2.21, -1.85, -2.13], "images_eV": [2.7, 2.82, 2.25, 2.24, 1.54, 0.18, -0.01, -0.43], "images_cell_moment_muB": [1.0, 1.0, 1.0, 1.0, 1.0, 3.0, 1.0, 1.0]}, {"minimum_eV": -0.43, "height_A": -2.13, "nearest_neighbours_A": {"O": [1.58], "S": [2.49, 2.49], "Mo": [2.65, 2.65, 3.16]}}, {"hop": "not climbed, as it looked far lower than the highest"}, {"minimum_eV": 0.0, "height_A": -2.25, "nearest_neighbours_A": {"O": [1.79], "S": [2.4, 2.4], "Mo": [2.56]}}], "crosses_this_far_from_the_axis_A": 1.1, "higher_paths_tops_eV": [3.43]}, "structures": {"about": "Cartesian positions in Å, from r²SCAN+rVV10, of the guest and of 24 of the sheet's atoms about its way.", "cell": [[14.276, 8.242, 0.0], [-14.276, 8.242, 0.0], [0.0, 0.0, 17.0]], "empty": ["Mo 3.14 -1.81 0.00", "Mo 1.46 0.84 0.00", "S 3.10 0.01 1.55", "S 3.10 0.01 -1.55", "Mo -1.46 0.84 0.00", "O 0.00 0.00 1.17", "O 0.00 0.00 -1.17", "Mo -3.16 3.63 0.00", "S -1.56 2.68 1.55", "S -1.56 2.68 -1.55", "Mo 0.00 3.63 0.00", "S 1.56 2.68 1.55", "S 1.56 2.68 -1.55", "Mo -1.57 -4.55 0.00", "Mo -3.14 -1.81 0.00", "S -1.54 -2.69 1.55", "S -1.54 -2.69 -1.55", "Mo 0.00 -1.69 0.00", "S 1.54 -2.69 1.55", "S 1.54 -2.69 -1.55", "S -4.74 -2.74 1.56", "Mo -4.72 0.92 0.00", "S -3.10 0.01 1.55", "S -3.10 0.01 -1.55"], "landing_from_above": ["V -0.98 0.56 2.33", "Mo 3.16 -1.83 0.01", "Mo 1.53 0.84 0.10", "S 3.20 0.00 1.58", "S 3.09 0.02 -1.52", "Mo -1.67 0.96 -0.10", "O 0.43 -0.24 1.55", "O -0.04 0.03 -0.91", "Mo -3.17 3.68 -0.05", "S -1.60 2.75 1.57", "S -1.55 2.78 -1.61", "Mo 0.01 3.65 0.02", "S 1.58 2.70 1.60", "S 1.56 2.65 -1.50", "Mo -1.57 -4.55 0.03", "Mo -3.16 -1.83 0.02", "S -1.55 -2.71 1.60", "S -1.51 -2.68 -1.50", "Mo 0.04 -1.74 0.10", "S 1.60 -2.77 1.58", "S 1.53 -2.68 -1.52", "S -4.77 -2.74 1.55", "Mo -4.78 0.91 -0.05", "S -3.18 0.01 1.56", "S -3.19 -0.05 -1.61"], "top_of_the_path": ["V -1.28 -0.33 0.08", "Mo 3.25 -1.91 0.00", "Mo 1.51 0.71 0.02", "S 3.16 -0.05 1.56", "S 3.14 -0.05 -1.54", "Mo -1.96 1.58 -0.07", "O 0.27 -0.38 1.22", "O 0.23 -0.36 -1.16", "Mo -3.25 3.88 -0.01", "S -1.63 3.05 1.68", "S -1.60 3.08 -1.76", "Mo -0.06 3.73 -0.01", "S 1.48 2.60 1.53", "S 1.49 2.59 -1.52", "Mo -1.55 -4.56 0.01", "Mo -3.29 -1.90 0.02", "S -1.47 -2.69 1.52", "S -1.49 -2.70 -1.50", "Mo 0.37 -2.04 0.00", "S 1.78 -2.90 1.63", "S 1.78 -2.90 -1.64", "S -4.81 -2.78 1.60", "Mo -4.82 0.94 -0.01", "S -3.18 0.03 1.55", "S -3.19 0.01 -1.54"]}, "run_times": ["relaxation with r²SCAN+rVV10 in our DFT code (3 atoms): 6 s on 8 vCPUs (AMD EPYC).", "starting structures, relaxed by the learned potential PET-MAD-S 1.6 (81 atoms): 46 s on 4 vCPUs (AMD EPYC).", "r²SCAN+rVV10 relaxations in our DFT code, with searches for lower electronic states, 17 runs (81 to 82 atoms): 117 to 914 s each on 16 vCPUs (AMD EPYC, Intel Xeon).", "a search for resting places and paths, by the learned potential PET-MAD-S 1.6 (82 atoms): 2,354 s on 8 vCPUs (AMD EPYC).", "r²SCAN+rVV10 climbing elastic band in our DFT code, with a search for lower electronic states at its top, 5 runs (82 atoms): 2,197 to 6,064 s each on 16 vCPUs (AMD EPYC, Intel Xeon).", "single points in our DFT code, with searches for lower electronic states, by r²SCAN+rVV10, rev-vdW-DF2, RPBE, 5 runs (1 to 82 atoms): 98 to 2,164 s each on 16 vCPUs (AMD EPYC, AMD EPYC 9755, Intel Xeon).", "HSE06+rVV10 single point in our DFT code, started from r²SCAN+rVV10's, with searches for lower electronic states, 2 runs (82 atoms): 83 to 118 s each on one H100.", "single points in our DFT code, with searches for lower electronic states, by r²SCAN+rVV10 (81 atoms): 220 s on 16 vCPUs (AMD EPYC).", "HSE06+rVV10 single point in our DFT code, started from r²SCAN+rVV10's, with searches for lower electronic states, 2 runs (1 to 81 atoms): 18 to 44 s each on one H200.", "r²SCAN+rVV10 relaxation of the solid metal in our DFT code (1 atoms): 16 s on 8 vCPUs (AMD EPYC)."]}